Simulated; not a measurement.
{"formula": "GaSe", "space_group": "R-3m", "property": "lattice thermal conductivity", "of": {"temperature_K": 600}, "method": {"name": "the phonons' Boltzmann equation with three-phonon, four-phonon and isotope scattering, and wave-like tunnelling between branches, on forces from r²SCAN+rVV10", "program": "The DFT code, phono3py 4.13 and FourPhonon 1.3, with our own scripts for the force constants", "known_error": "In our test of r²SCAN+rVV10 near 300 K on 14 crystals of layers or chains, and none of molecules, it was typically a factor of 1.4 from the measured value, and mostly too high."}, "notes": ["The conductivity is a mean over directions, for the perfect lattice as it is at 0 K, whether or not that survives to this temperature.", "The force constants were fitted to the forces in 108 randomly displaced supercells, with Born charges found by perturbation theory with r²SCAN.", "Across weak bonds the value is the least sure: in three layered crystals, other random supercells moved it by 11 to 24%, and the ratio of the best direction to the worst by up to 37%.", "The strongest bonds set the cubic forces' share, which says little of a loosely held atom.", "The carriers' medians are weighted by the heat that each mode carries, and that of the free path needn't be the product of the other two. These medians follow whichever modes still carry the heat, so more scattering can raise them.", "The carriers' speed along a direction is only its part that way, and the figures that name no direction are of the mean.", "Branches are counted from the lowest at each wavevector.", "The phonons' mesh has 3,969 wavevectors, and a listed mode's share of the heat is that of all its equivalent wavevectors together. The modes nearest Γ also stand for the longer waves that the mesh misses, so their shares, and those of the lowest frequencies, depend on the mesh. The four-phonon rates are sampled at random, so the lifetime and share of a mode that is scattered mostly that way can be far off.", "Tunnelling between branches is in the conductivity, and is left out of the shares of the heat and of the medians.", "The grains' walls are taken to scatter every phonon. The values by axis within one grain include tunnelling.", "Wavevectors q are in the reciprocal axes of the conventional cell.", "The remaining notes are on the crystal's structure and ground state.", "The gap in r²SCAN+rVV10 is typically 20 to 30% too narrow, by our tests."], "caution": "Some of these results are doubtful; see the notes after them.", "values": {"conductivity_W_per_m_K": 6.8, "conductivity_by_axis_W_per_m_K": {"a": 9.8, "b": 9.8, "c": 0.87}, "isotopically_pure_conductivity_W_per_m_K": 6.9, "conductivity_in_100_nm_grains_W_per_m_K": 4.2, "conductivity_by_axis_within_one_100_nm_grain_W_per_m_K": {"a": 6.1, "b": 6.1, "c": 0.5}, "frequency_below_which_heat_is_carried_in_100_nm_grains_cm-1": {"50%": 60, "90%": 110}, "percent_of_heat_by_the_lowest_three_branches_in_100_nm_grains": 68, "lattice_thermal_diffusivity_mm2_per_s": 4.1, "isochoric_heat_capacity_MJ_per_m3_K": 1.66, "heat_carriers": {"median_free_path_nm": 53, "median_speed_km_per_s": 2.2, "median_lifetime_ps": 22, "percent_of_heat_capacity_that_carries_half_the_heat": 2.1}, "heat_carriers_along_the_best_direction": {"median_speed_km_per_s": 1.8, "median_lifetime_ps": 21, "percent_of_heat_capacity_that_carries_half_the_heat": 1.5}, "heat_carriers_along_the_worst_direction": {"median_speed_km_per_s": 1.1, "median_lifetime_ps": 46, "percent_of_heat_capacity_that_carries_half_the_heat": 0.14}, "frequency_below_which_heat_is_carried_cm-1": {"50%": 49, "90%": 105}, "percent_of_heat_by_frequency_cm-1": {"0 to 20": 8, "20 to 40": 30, "40 to 60": 26, "60 to 80": 15, "80 to 100": 8, "100 to 120": 9, "over 120": 3}, "percent_of_heat_by_branch": {"1": 18, "2": 29, "3": 31, "4": 11, "5": 9, "6": 1, "7 to 12": 1}, "modes_that_carry_the_most_heat": [{"branch": 3, "at": "q = (1/21, 0, 0)", "equivalent_wavevectors": 6, "frequency_cm-1": 22, "speed_km_per_s": 4.3, "lifetime_ps": 170, "percent_of_heat": 6.0}, {"branch": 3, "at": "q = (0, 1/21, 1/3)", "equivalent_wavevectors": 6, "frequency_cm-1": 23, "speed_km_per_s": 4.1, "lifetime_ps": 81, "percent_of_heat": 2.2}, {"branch": 3, "at": "q = (1/21, 0, 1/3)", "equivalent_wavevectors": 6, "frequency_cm-1": 23, "speed_km_per_s": 4.0, "lifetime_ps": 68, "percent_of_heat": 1.8}, {"branch": 2, "at": "q = (1/21, 0, 0)", "equivalent_wavevectors": 6, "frequency_cm-1": 13, "speed_km_per_s": 2.5, "lifetime_ps": 140, "percent_of_heat": 1.7}, {"branch": 3, "at": "q = (1/21, 1/21, 1/3)", "equivalent_wavevectors": 12, "frequency_cm-1": 37, "speed_km_per_s": 3.8, "lifetime_ps": 39, "percent_of_heat": 1.5}, {"branch": 3, "at": "q = (1/21, 1/21, 0)", "equivalent_wavevectors": 6, "frequency_cm-1": 36, "speed_km_per_s": 3.9, "lifetime_ps": 44, "percent_of_heat": 1.0}, {"branch": 3, "at": "q = (2/21, 0, 0)", "equivalent_wavevectors": 6, "frequency_cm-1": 42, "speed_km_per_s": 4.0, "lifetime_ps": 45, "percent_of_heat": 0.9}, {"branch": 2, "at": "q = (1/21, 0, 1/3)", "equivalent_wavevectors": 6, "frequency_cm-1": 14, "speed_km_per_s": 2.3, "lifetime_ps": 100, "percent_of_heat": 0.9}], "heat_capacity_weighted_anharmonic_linewidth_percent_of_frequency": 1.7, "cubic_forces_at_classical_thermal_displacements_percent_of_harmonic": 24, "four_phonon_percent_of_heat_carrying_phonons_scattering": 17, "tunnelling_percent_of_conductivity": 1}, "structure": {"cell": {"a": 3.765, "c": 24.049}, "sites": [["Ga", "6c", 0, 0, 0.0504], ["Se", "6c", 0, 0, 0.235]], "relaxed_in": "r²SCAN+rVV10", "starting_structure": "a calculated one from the Alexandria database"}, "ground_state": {"method": "r²SCAN+rVV10", "program": "dft", "energy_above_hull_meV_per_atom": 0, "magnetic_order": "none"}, "notes_on_the_results": {"notes": ["The conductivity would be 25% higher without four-phonon scattering, and 10% lower in the relaxation-time approximation.", "Our own correction for the longest sound waves, which phono3py's mesh samples poorly, gives 7% of the conductivity.", "By the fitted force constants, the lowest optical mode at Γ is 60 cm⁻¹, moving the atoms mostly perpendicular to c, with 52% of its kinetic energy on Se and 48% on Ga; and the lowest mode of the waves that double the cell, at q = (0, 0, 3/2), is 19 cm⁻¹, moving the atoms mostly perpendicular to c, with 53% of its kinetic energy on Se and 47% on Ga. Under 40 cm⁻¹ the fit can be off by tens of cm⁻¹, and can hide a weak instability. A mode can be low because its atoms are heavy, so these shares needn't show which atom is held most loosely.", "A separate calculation of its harmonic spectrum, by frozen waves, found no imaginary mode at its own wavevectors."]}, "run_times": {"this_property": ["Drawing of randomly displaced supercells: 1 s on 4 vCPUs (Intel Xeon).", "r²SCAN+rVV10 single point, 52 runs: from 7 s (32 atoms, 2×2×2 k-mesh) to 19 s (32 atoms, 24 k-points) on 16 vCPUs (AMD EPYC), summing to 9.2 min.", "r²SCAN+rVV10 single point, 60 runs: from 10 s (16 atoms, 18 k-points) to 28 s (24 atoms, 12 k-points) on 4 vCPUs (AMD EPYC), summing to 18 min.", "r²SCAN DFPT permittivity and Born charges with their ground state (4 atoms, 256 k-points, 1,372-point k-mesh for the density and further k-points of its own for the field's response): 2.1 min on 4 vCPUs (AMD EPYC).", "phono3py and FourPhonon, phonon Boltzmann transport with three-phonon scattering and randomly sampled four-phonon processes, after a fit of force constants to given forces (4 atoms, 3,969 three-phonon q-points): 5.5 min on 16 vCPUs (AMD EPYC).", "Together these used 5.3 vCPU-hours."]}}